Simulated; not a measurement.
{"formula": "BiGaAl2S6", "space_group": "C2/c", "property": "orbital make-up of the electronic states", "method": {"name": "r²SCAN+rVV10, with Löwdin's projections of the states", "program": "our DFT code", "known_error": "In our tests on 61 crystals, our DFT code and VASP agreed within 0.05 eV on a centre and 1 point on a share nine times in ten, but another choice of orbitals often changes a share by 10 to 60% of itself, and typically moves a centre by 0.1 eV, or by 0.3 for an early metal's d and 0.7 for a metal's p."}, "notes": ["Our DFT code projects the states on free atoms' orbitals, made orthogonal by Löwdin's method, and our own script averages over energy, so counts and shares are approximate.", "A shell's centre is the mean energy of the middle 80% of its filled states, over all its element's atoms, and its marks are the means around their 10% and 90% points. Its count includes its share of the bonds, so a formally empty shell has one too.", "Energies are from the valence-band top, and states are counted down to −17 eV. A shell may have gaps between its marks, so its centre is a mean and needn't be a level. Weight in a distant band can pull a mark far out, and the centre too.", "The shares of the highest filled and the lowest empty state are means over any states that are degenerate with them. Those within 0.3 eV can differ, since a flatter band nearby can outweigh that state.", "The rest of the states lies in shells that aren't named, such as most elements' outer s, or in no orbital, as between the atoms.", "These states are calculated without spin–orbit coupling, which would split Bi 6p.", "The remaining notes are on the crystal's structure and ground state.", "Without spin–orbit coupling, the gap in r²SCAN+rVV10 of a compound of Pb, Bi or Po can be far wider than the real one, as it is in PbTe and Bi₂Te₃.", "With spin–orbit coupling a gap in r²SCAN+rVV10 is usually too narrow, so it needn't be nearer the real one than the gap without."], "structure": {"cell": {"a": 12.534, "b": 12.477, "c": 6.73, "beta": 112.03}, "sites": [["Bi", "4e", 0, 0.0899, 0.25], ["Ga", "4e", 0, 0.8161, 0.25], ["Al", "8f", 0.0802, 0.4148, 0.1289], ["S", "8f", 0.1195, 0.43, 0.4915], ["S", "8f", 0.1253, 0.2528, 0.0636], ["S", "8f", 0.1287, 0.0685, 0.688]], "relaxed_in": "r²SCAN+rVV10", "starting_structure": "a calculated one from the Alexandria database"}, "values": {"filled_shells": {"Bi 6s": {"electrons_per_atom": 1.9, "centre_eV": -9.49, "lower_mark_eV": -13.4, "upper_mark_eV": -2.4}, "Bi 6p": {"electrons_per_atom": 2.1, "centre_eV": null, "lower_mark_eV": null, "upper_mark_eV": -1.6}, "Ga 4s": {"electrons_per_atom": 1.0, "centre_eV": -7.44, "lower_mark_eV": -13.5, "upper_mark_eV": -4.5}, "Ga 4p": {"electrons_per_atom": 1.7, "centre_eV": null, "lower_mark_eV": null, "upper_mark_eV": -1.8}, "Al 3p": {"electrons_per_atom": 1.6, "centre_eV": null, "lower_mark_eV": null, "upper_mark_eV": -2.2}, "S 3p": {"electrons_per_atom": 4.7, "centre_eV": -2.48, "lower_mark_eV": -5.3, "upper_mark_eV": -0.6}}, "shares_within_0.3_eV_of_the_valence_band_top_percent": {"S 3p": 84, "Bi 6s": 9, "Al 3p": 2, "Bi 6p": 1, "Ga 4p": 1, "the rest": 3}, "shares_within_0.3_eV_of_the_conduction_band_bottom_percent": {"Bi 6p": 55, "S 3p": 16, "Ga 4p": 7, "Al 3p": 3, "the rest": 20}, "shares_of_the_highest_filled_state_percent": {"S 3p": 87, "Bi 6s": 9, "Bi 6p": 1, "the rest": 2}, "shares_of_the_lowest_empty_state_percent": {"Bi 6p": 49, "S 3p": 13, "Ga 4p": 10, "Al 3p": 1, "the rest": 26}}, "ground_state": {"method": "r²SCAN+rVV10", "program": "our DFT code", "energy_above_hull_meV_per_atom": 82, "magnetic_order": "none"}, "notes_on_the_results": {"notes": ["Part of Bi 6p lies far down, among the s bands, which pull its lower mark down to −11.2 eV, and can pull its centre too, which comes out at −3.75 eV, so neither is given as a value.", "Part of Ga 4p lies far down, among the s bands, which pull its lower mark down to −12.8 eV, and can pull its centre too, which comes out at −6.29 eV, so neither is given as a value.", "Part of Al 3p lies far down, among the s bands, which pull its lower mark down to −13.4 eV, and can pull its centre too, which comes out at −6.82 eV, so neither is given as a value."]}, "run_times": {"this_property": ["Our DFT code, r²SCAN+rVV10 single point with density of states (20 atoms, 36 k-points, 441-point k-mesh for the density of states): 38 s on 16 vCPUs (AMD EPYC)."]}}